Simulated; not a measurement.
{"formula": "KPt2S3", "space_group": "R-3m", "property": "point defect", "of": {"defect": "Cl on S's site"}, "method": {"name": "HSE06 supercell at one k-point, with the atoms held where r²SCAN left them after a search in PBEsol, and corrected for its size", "program": "VASP 6.6.1, with our DFT code for the band gap and the permittivities, and pydefect 0.10.1 for the correction"}, "notes": ["Charges from +1 to −1 were calculated, in a supercell of 48 atoms whose images lie 10.4 Å apart. There, at one mean-value k-point, away from Γ, VASP relaxed nine defect structures with PBEsol, and then, with r²SCAN, the best at each charge that the defect held. A relaxation stops, often at its first step in the second functional, once it is predicted to gain under 4 meV more in the first or 8 meV in the second, and that gain is counted. One that runs out of steps may have up to 50 meV left. The size correction (after Kumagai and Oba) uses a static permittivity of 5.4 to 13.2 by axis.", "Only the nearest neighbours are listed, so longer bonds may be left out.", "The remaining notes are on the crystal's structure and ground state.", "The gap in r²SCAN is typically 20 to 30% too narrow, by our tests."], "values": {"host_band_gap_eV": 2.12, "stable_charges": [1, 0, -1], "transition_levels": [{"charges": "+1/0", "above_valence_band_eV": 1.13, "below_conduction_band_eV": 0.98}, {"charges": "0/-1", "above_valence_band_eV": 1.79, "below_conduction_band_eV": 0.32}]}, "structure": {"cell": {"a": 7.087, "c": 19.208}, "sites": [["K", "6c", 0, 0, 0.194], ["Pt", "3a", 0, 0, 0], ["Pt", "9e", 0.5, 0, 0], ["S", "18h", 0.1704, 0.8296, 0.0613]], "relaxed_in": "r²SCAN", "starting_structure": "a measured one from the Crystallography Open Database"}, "ground_state": {"method": "r²SCAN", "program": "our DFT code", "energy_above_hull_meV_per_atom": 0, "magnetic_order": "none"}, "notes_on_the_results": {"notes": ["VASP then ran HSE06 on three of the defect's structures and on the perfect cell, with the atoms held. Those are the states that were stable in r²SCAN or might become so, and the hybrid hasn't tested any other charge. The valence-band top is the perfect cell's highest level, moved by r²SCAN's step from its k-point to the true top, and the gap of 2.1 eV is HSE06's by our DFT code. These values leave out spin–orbit coupling, which narrows the ground state's gap by 0.10 eV.", "As the Fermi level rises through the gap, the defect's charge goes from +1 to 0, then −1. (+1/0) lies 1.13 eV above the valence-band top and 0.98 eV below the conduction-band bottom. (0/−1) lies 1.79 eV above the valence-band top and 0.32 eV below the conduction-band bottom.", "Counting from the valence-band top, the study from r²SCAN's energies, in the same gap, has (+1/0) at 1.15 eV; (0/−1) at 1.79 eV.", "At a charge of +1, it has 3 Pt at 2.42 to 2.55 Å, where S had 3 Pt at 2.34 to 2.40 Å. At a charge of 0, with one unpaired electron and 82% of the atoms' spin on one Pt and one S, it has 2 Pt at 2.40 Å, where S had 3 Pt at 2.34 to 2.40 Å (of which 1 Pt is now 3.03 Å away), and lies 0.6 Å off the site. At a charge of −1, it has 2 Pt at 2.41 Å, where S had 3 Pt at 2.34 to 2.40 Å (of which 1 Pt is now 3.15 Å away), and lies 0.8 Å off the site."], "on_the_method": {"known_error": "Twenty donors' levels were 0.13 eV from measured ones on average, but the eight deeper than 0.1 eV were 0.3 off and the worst 1.2."}}, "run_times": {"this_property": ["Our DFT code, r²SCAN single point (12 atoms, 50 k-points): 4 s on 4 vCPUs (Intel Xeon 6975P-C).", "Our DFT code, HSE06 single point (12 atoms, 4×4×4 k-mesh): 22 s on 16 vCPUs (AMD EPYC).", "Our DFT code, r²SCAN single point with band energies (12 atoms, 4×4×4 k-mesh, bands at 4 k-points): 9 s on 4 vCPUs (Intel Xeon).", "Our DFT code, r²SCAN DFPT Γ-point phonons, permittivity and Born charges with their ground state (12 atoms, 108 k-points, further k-points of its own for the field's response): 56 s on 16 vCPUs (AMD EPYC).", "pydefect, finite-size charge corrections, 10 runs: 2 to 3 s each on 4 vCPUs (AMD EPYC), summing to 22 s.", "Its runs, timed or not, include those on the perfect crystal, and the semilocal search for the defect's structures."]}}